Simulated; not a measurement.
{"material": "ZrO2 with La on 12.5% of the cation sites and compensating vacancies on 3.12% of the O sites, with the dopants filling adjacent cation planes in turn, normal to the polar phase's c axis, stress-free", "wanted": "its permittivity, stiffness and piezoelectric constants", "series": ["ZrO2 with 4 La on cation sites and 2 anion vacancies, in a cell of 32 formula units, stress-free: the dopants' arrangement changes", "ZrO2 with 4 X on cation sites and 2 anion vacancies, in a cell of 32 formula units, with the dopants filling adjacent cation planes in turn, normal to the polar phase's c axis, stress-free: the element X changes", "ZrO2 with 2n La on cation sites and n anion vacancies, in a cell of 32 formula units, with the dopants filling adjacent cation planes in turn, normal to the polar phase's c axis, stress-free: the number n changes"], "method": "Plane-wave PAW DFT in our DFT code, at 0 K, in a neutral periodic cell of 32 formula units, Zr28La4O62, with a smooth cutoff centred at 570 eV (510 in HSE06). Structures were searched with the learned potential PET-MAD, and relaxed on the forces of r²SCAN+rVV10. Vacancies and guest anions are on the lowest sites that a search of each stress-free phase found. The search for the tetragonal phase leans against forms in which Hf and Zr lose their eighth bond, so such a form can lie lower. The cell's edges are relaxed and its angles held, but for the monoclinic one. Values in r²SCAN, PBEsol, LDA and HSE06 are each relaxed again in that functional, on its own lattice. Gaps are between the last filled and the first empty level on four k-points that include Γ, after a search for lower electronic states. Optical permittivities and Born charges are by perturbation theory, on k-points that our DFT code refines. The ions' harmonic response, the stiffness and the Berry phases are by finite differences on the k-point (¼, ¼, ¼), and in HSE06 on those four points.", "definitions": "Permittivities are relative and at fixed strain, stiffnesses are at fixed field, and piezoelectric constants are the proper ones. All are those of one domain, with no part from moving walls, hopping defects or a change of phase. Axes 1, 2 and 3 are x, y and z, which lie along or near each cell's a, b and c. In the polar phase a is the long axis, and c points along the polarisation as counted from the fluorite structure. The tetragonal phase has a cell like the fluorite's, and its fourfold axis is that of its largest shift, which is usually a. d33f is along c, with the plane across it clamped. A mean is a third of the trace. The effective polar frequency is that at which one vibration with all the Born charges' strength would give the ions' part of the permittivity. The shifts are means along axis 3, for a field or a strain along it, and linearity is tested only there. Coordinations are Hoppe's effective ones.", "known_errors": ["Mean errors of r²SCAN+rVV10 against measurements at room temperature, with marks that were set beforehand: monoclinic and polar fluorites' static permittivity, 17% on 4 values (mark 25%); bulk yttria-stabilised zirconia's static permittivity, 21% on 4 values (mark 20%) and 44% on 1 change with doping, which misses; doped tetragonal and cubic films' static permittivity, 41% on 6 values (mark 25%), which misses; yttria-stabilised zirconia's optical permittivity, 9% on 1 value (mark 10%).", "For HfO2 and its alloys alone, the sizes were off by these amounts: static permittivity −31 to +145% (8 values).", "For ZrO2 and its alloys alone, the sizes were off by these amounts: static permittivity −11 to +27% (6 values); optical permittivity +9% (1 value).", "Laboratories differ by up to about half on these permittivities. Stiffnesses, piezoelectric constants, strained films and uncompensated vacancies weren't checked against measurements.", "Against denser k-meshes, in one or two doped cells, the semilocal permittivities, stiffnesses and e33 moved by 0.2% at most, and the shears' e by under 2%, but the one k-point splits tetragonal HfO2's two equal principal values by up to 6%.", "In 16 polar cells VASP, along our DFT code's patterns of shifts, differed on average by 2.9% in the ions' part of ε33, 3.7% in e33 and 0.6% in C33.", "In 3 doped hafnias, the standard deviation between two or three quasi-random arrangements was 0 to 2% in the monoclinic phase's mean static permittivity, 1 to 5% in the polar one's, 18 to 39% in the tetragonal one's and 7 to 43% in e33.", "In 5 doped zirconias, the standard deviation between two or three quasi-random arrangements was 0 to 1% in the monoclinic phase's mean static permittivity, 1 to 10% in the polar one's, 2 to 7% in the tetragonal one's and 3 to 32% in e33."], "doubts": ["Some of these results are doubtful; see the notes after them."], "phases": {"polar orthorhombic (Pca2₁)": {"not_found": "It distorted past our own limits for counting it as that phase, or changed its variant. It ended 0.40 Å rms from the pure polar phase, with 7 atoms over 0.7 Å from its sites, and 37% of the way to the antipolar phase."}, "tetragonal (P4₂/nmc)": {"mean_static_permittivity": {"r²SCAN+rVV10": 33.9, "r²SCAN": 39.6, "PBEsol": 34.6, "LDA": 30.9, "HSE06": 44.4}, "static_permittivity's_principal_values": {"r²SCAN+rVV10": [30.1, 35.5, 36.0], "r²SCAN": [33.0, 42.4, 43.3], "PBEsol": [33.0, 34.5, 36.2], "LDA": [30.0, 30.2, 32.6], "HSE06": [36.1, 46.1, 50.9]}, "mean_optical_permittivity": {"r²SCAN+rVV10": 4.98, "r²SCAN": 4.95, "PBEsol": 5.44, "LDA": 5.43, "HSE06": 4.61}, "Hill_bulk_and_shear_moduli_GPa": {"r²SCAN+rVV10": [187, 69]}, "gap_eV": {"r²SCAN+rVV10": 4.23, "r²SCAN": 4.27, "PBEsol": 3.7, "LDA": 3.66, "HSE06": 5.43}, "lattice_constants_A": {"r²SCAN+rVV10": [5.2, 5.153, 5.207], "r²SCAN": [5.224, 5.164, 5.217], "PBEsol": [5.179, 5.139, 5.191], "LDA": [5.126, 5.101, 5.155], "HSE06": [5.207, 5.147, 5.199]}, "share_of_Hf_and_Zr_with_eight_bonds_of_those_that_vacancies_allow": {"r²SCAN+rVV10": 0.43, "r²SCAN": 0.43, "PBEsol": 0.43, "LDA": 0.43, "HSE06": 0.52}, "what_explains_them_in_r²SCAN+rVV10": {"volume_per_cation_site_A3": 34.88, "density_g_per_cm3": 6.103, "by_element": {"La": {"coordination": 7.3, "bond_A": 2.437, "bader_charge_e": 2.16, "mean_born_charge_e": 4.29, "shift_against_O_pm_per_MV_per_cm": 1.15}, "Zr": {"coordination": 6.6, "bond_A": 2.15, "bader_charge_e": 2.69, "mean_born_charge_e": 5.4, "shift_against_O_pm_per_MV_per_cm": 1.34}, "O": {"coordination": 3.3, "bond_A": 2.166, "bader_charge_e": -1.35, "mean_born_charge_e": -2.71}}, "largest_shear_stress_that_the_held_shape_leaves_GPa": 1.5, "anions'_mean_tetragonal_shift_along_a_b_c_A": [0.16, 0.03, 0.07], "vacancies'_and_guest_anions'_sites": [{"what": "anion vacancy", "bonded_sites": ["La", "Zr", "Zr", "Zr"], "nearest_dopant_A": 2.1, "nearest_vacancy_A": 3.3}, {"what": "anion vacancy", "bonded_sites": ["La", "Zr", "Zr", "Zr"], "nearest_dopant_A": 2.1, "nearest_vacancy_A": 3.3}], "effective_polar_frequency_per_cm": 247, "ions'_part_of_the_permittivity_33": {"linear": 30.4, "between fields of ±1 MV/cm": 31.6}}}, "monoclinic (P2₁/c)": {"mean_static_permittivity": {"r²SCAN+rVV10": 22.0, "r²SCAN": 22.8, "PBEsol": 23.4, "LDA": 21.8, "HSE06": 21.9}, "static_permittivity's_principal_values": {"r²SCAN+rVV10": [18.7, 23.0, 24.3], "r²SCAN": [19.5, 23.7, 25.0], "PBEsol": [19.9, 24.1, 26.1], "LDA": [18.2, 22.3, 24.8], "HSE06": [19.1, 22.7, 23.8]}, "mean_optical_permittivity": {"r²SCAN+rVV10": 4.81, "r²SCAN": 4.77, "PBEsol": 5.22, "LDA": 5.22, "HSE06": 4.43}, "Hill_bulk_and_shear_moduli_GPa": {"r²SCAN+rVV10": [153, 79]}, "gap_eV": {"r²SCAN+rVV10": 4.19, "r²SCAN": 4.19, "PBEsol": 3.68, "LDA": 3.68, "HSE06": 5.33}, "lattice_constants_A": {"r²SCAN+rVV10": [5.344, 5.182, 5.272], "r²SCAN": [5.383, 5.203, 5.277], "PBEsol": [5.344, 5.176, 5.255], "LDA": [5.285, 5.134, 5.221], "HSE06": [5.382, 5.198, 5.254]}, "what_explains_them_in_r²SCAN+rVV10": {"angles_deg": [90.0, 90.0, 97.8], "volume_per_cation_site_A3": 36.17, "density_g_per_cm3": 5.885, "by_element": {"La": {"coordination": 7.1, "bond_A": 2.432, "bader_charge_e": 2.16, "mean_born_charge_e": 4.32, "shift_against_O_pm_per_MV_per_cm": 0.85}, "Zr": {"coordination": 6.4, "bond_A": 2.135, "bader_charge_e": 2.67, "mean_born_charge_e": 5.27, "shift_against_O_pm_per_MV_per_cm": 0.7}, "O": {"coordination": 3.2, "bond_A": 2.15, "bader_charge_e": -1.35, "mean_born_charge_e": -2.66}}, "largest_shear_stress_that_the_held_shape_leaves_GPa": 0.7, "vacancies'_and_guest_anions'_sites": [{"what": "anion vacancy", "bonded_sites": ["La", "Zr", "Zr"], "nearest_dopant_A": 2.1, "nearest_vacancy_A": 4.1}, {"what": "anion vacancy", "bonded_sites": ["La", "Zr", "Zr"], "nearest_dopant_A": 2.1, "nearest_vacancy_A": 4.1}], "effective_polar_frequency_per_cm": 313, "ions'_part_of_the_permittivity_33": {"linear": 18.1, "between fields of ±1 MV/cm": 18.1}}}}, "changes": {"from": "ZrO2 with La on 12.5% of the cation sites and compensating vacancies on 3.12% of the O sites, stress-free", "the tetragonal phase's mean static permittivity": {"r²SCAN+rVV10": -6.8, "r²SCAN": -3.5, "PBEsol": -7.8, "LDA": -2.7, "HSE06": 7.7, "methods_agree_on_the_sign": "no", "note": "In at least one method the other case's tetragonal cell is far from its pure phase."}, "the monoclinic phase's mean static permittivity": {"r²SCAN+rVV10": 1.0, "r²SCAN": 1.3, "PBEsol": 1.6, "LDA": 1.4, "HSE06": 1.1, "methods_agree_on_the_sign": "yes"}}, "r²SCAN+rVV10_structure_of_the_tetragonal_phase": {"cell_A": [[10.399, 0.0, 0.0], [0.0, 10.305, 0.0], [0.0, 0.0, 10.414]], "fractional_positions": {"La": "0.0172 0.9951 0.0031; 0.4861 0.5023 0.0031; 0.7515 0.2486 0.0039; 0.7517 0.7487 0.9888", "Zr": "0.9970 0.0033 0.5088; 0.0119 0.2381 0.2575; 0.0038 0.2580 0.7517; 0.9999 0.5012 0.9884; 0.9857 0.4890 0.4838; 0.0196 0.7503 0.2720; 0.9938 0.7439 0.7421; 0.2561 0.9822 0.2667; 0.2477 0.0112 0.7382; 0.2515 0.2488 0.9970; 0.2517 0.2487 0.4917; 0.2472 0.5153 0.2668; 0.2555 0.4862 0.7382; 0.2516 0.7487 0.9927; 0.2516 0.7488 0.5270; 0.5035 0.9962 0.9884; 0.5176 0.0086 0.4838; 0.4913 0.2595 0.2575; 0.4995 0.2395 0.7517; 0.5064 0.4943 0.5089; 0.4837 0.7471 0.2720; 0.5096 0.7536 0.7420; 0.7773 0.9860 0.2569; 0.7662 0.0092 0.7516; 0.7516 0.2487 0.4952; 0.7260 0.5115 0.2570; 0.7370 0.4882 0.7516; 0.7517 0.7488 0.4958", "O": "0.1849 0.1143 0.1320; 0.1133 0.1106 0.3731; 0.1474 0.1315 0.6140; 0.1285 0.1514 0.8617; 0.0549 0.3290 0.0903; 0.1392 0.3654 0.3639; 0.1036 0.3823 0.6129; 0.1342 0.4005 0.8689; 0.0929 0.5884 0.1592; 0.1185 0.6195 0.4063; 0.1537 0.6395 0.6642; 0.0799 0.6715 0.9200; 0.1495 0.8491 0.1462; 0.1435 0.8647 0.3889; 0.1024 0.8832 0.6305; 0.1779 0.8934 0.8783; 0.4488 0.1684 0.0902; 0.3640 0.1321 0.3638; 0.3998 0.1152 0.6128; 0.3691 0.0968 0.8689; 0.3187 0.3830 0.1322; 0.3899 0.3869 0.3733; 0.3559 0.3660 0.6141; 0.3747 0.3459 0.8618; 0.3538 0.6483 0.1463; 0.3599 0.6328 0.3891; 0.4008 0.6141 0.6307; 0.3252 0.6038 0.8786; 0.4104 0.9090 0.1591; 0.3849 0.8781 0.4062; 0.3497 0.8581 0.6640; 0.4233 0.8260 0.9198; 0.6719 0.9843 0.0888; 0.6168 0.1266 0.3466; 0.6543 0.1092 0.6028; 0.6169 0.1236 0.8597; 0.6156 0.3716 0.1499; 0.6395 0.3783 0.3890; 0.6021 0.3594 0.6254; 0.6263 0.3728 0.8639; 0.6149 0.6520 0.1491; 0.6056 0.6242 0.3862; 0.6570 0.6130 0.6170; 0.6081 0.6219 0.8555; 0.6422 0.8700 0.3475; 0.5923 0.8526 0.5860; 0.6369 0.8836 0.8373; 0.8877 0.1260 0.1499; 0.8637 0.1192 0.3890; 0.9013 0.1380 0.6253; 0.8769 0.1246 0.8639; 0.8315 0.5131 0.0888; 0.8864 0.3710 0.3467; 0.8491 0.3882 0.6029; 0.8864 0.3738 0.8599; 0.8611 0.6275 0.3476; 0.9111 0.6448 0.5861; 0.8664 0.6138 0.8372; 0.8885 0.8455 0.1491; 0.8977 0.8732 0.3862; 0.8464 0.8844 0.6170; 0.8951 0.8755 0.8556"}}, "notes_on_the_results": {"doubts": ["In every method the tetragonal cell has distorted with the cell's own period, and only 43 to 52% of the Hf and Zr that could have eight bonds keep them. That can halve its permittivity."]}, "run_times": ["one phase's search with PET-MAD, and its r²SCAN+rVV10 relaxations in our DFT code, 6 runs (94 atoms): 913 to 4,761 s each on 8 vCPUs (AMD EPYC).", "r²SCAN+rVV10 relaxations and responses to fields and strains, for 2 phases, in our DFT code (94 atoms): 1,443 s on 16 vCPUs (AMD EPYC).", "the phases relaxed again in r²SCAN, in our DFT code, with steps from PET-MAD (94 atoms): 128 s on 8 vCPUs (AMD EPYC).", "r²SCAN relaxations and responses to fields and strains, for 2 phases, in our DFT code (94 atoms): 788 s on 16 vCPUs (AMD EPYC).", "the phases relaxed again in PBEsol, in our DFT code, with steps from PET-MAD (94 atoms): 191 s on 8 vCPUs (Intel Xeon).", "PBEsol relaxations and responses to fields and strains, for 2 phases, in our DFT code (94 atoms): 1,088 s on 16 vCPUs (Intel Xeon).", "the phases relaxed again in LDA, in our DFT code, with steps from PET-MAD (94 atoms): 162 s on 8 vCPUs (Intel Xeon).", "LDA relaxations and responses to fields and strains, for 2 phases, in our DFT code (94 atoms): 422 s on 16 vCPUs (AMD EPYC).", "HSE06 relaxations and responses to fields and strains, for 2 phases, in our DFT code (94 atoms): 16,155 s on 16 vCPUs (Intel Xeon)."]}